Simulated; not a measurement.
{"formula": "C16H17NO2S", "space_group": "P-1", "property": "Bader charges", "method": {"name": "r²SCAN+rVV10, with Bader's analysis of the density", "program": "our DFT code", "known_error": "In our tests on over 100 crystals, our DFT code's and VASP's mean charges of an element differed by 0.01 e in the median, and by about 0.3 e at most, in perchlorates, where our DFT code's match a calculation with all the electrons."}, "notes": ["Sites are numbered by element in the order of the structure's list, and are given only where an element's atoms differ by 0.05 e or more.", "A Bader charge is not an oxidation state: in a salt it's usually smaller, and in an alloy it also counts how the atoms share the space.", "Our own script averages the atoms' charges, and gives any maximum of the density on a bond between two like atoms of a non-metal or metalloid to those atoms.", "The remaining notes are on the crystal's structure and ground state.", "In a crystal of molecules, the gap in r²SCAN+rVV10 was typically 35 to 45% narrower than by G₀W₀ in our tests."], "structure": {"cell": {"a": 8.749, "b": 9.245, "c": 10.259, "alpha": 100.75, "beta": 106.9, "gamma": 116.03}, "sites": [["C", "2i", 0.0123, 0.3172, 0.0716], ["C", "2i", 0.0157, 0.8282, 0.0256], ["C", "2i", 0.0736, 0.5016, 0.8099], ["C", "2i", 0.0773, 0.7499, 0.5861], ["C", "2i", 0.1383, 0.67, 0.9227], ["C", "2i", 0.1431, 0.5934, 0.2589], ["C", "2i", 0.1701, 0.9396, 0.6157], ["C", "2i", 0.1971, 0.4758, 0.1802], ["C", "2i", 0.1984, 0.9625, 0.1184], ["C", "2i", 0.2132, 0.0548, 0.7486], ["C", "2i", 0.2187, 0.0052, 0.5119], ["C", "2i", 0.3213, 0.8052, 0.0142], ["C", "2i", 0.305, 0.232, 0.7795], ["C", "2i", 0.3106, 0.1812, 0.5408], ["C", "2i", 0.3503, 0.9509, 0.1124], ["C", "2i", 0.3533, 0.2939, 0.6751], ["H", "2i", -0.011, 0.283, 0.3402], ["H", "2i", -0.0289, 0.6744, 0.4738], ["H", "2i", 0.1033, 0.163, 0.9731], ["H", "2i", 0.1228, 0.4263, 0.8595], ["H", "2i", 0.1316, 0.5243, 0.7297], ["H", "2i", 0.1804, 0.7102, 0.6026], ["H", "2i", 0.1996, 0.6191, 0.3761], ["H", "2i", 0.1771, 0.005, 0.8302], ["H", "2i", 0.2054, 0.7178, 0.2457], ["H", "2i", 0.1838, 0.9171, 0.4071], ["H", "2i", 0.223, 0.078, 0.1936], ["H", "2i", 0.2777, 0.5402, 0.1229], ["H", "2i", 0.3247, 0.4671, 0.3869], ["H", "2i", 0.3427, 0.3215, 0.8843], ["H", "2i", 0.3502, 0.2307, 0.4604], ["H", "2i", 0.4389, 0.7972, 0.008], ["H", "2i", 0.4921, 0.0574, 0.184], ["O", "2i", 0.3944, 0.5585, 0.5964], ["O", "2i", 0.4876, 0.3958, 0.1385], ["N", "2i", 0.3141, 0.4329, 0.2826], ["S", "2i", 0.4826, 0.5187, 0.7162]], "relaxed_in": "r²SCAN+rVV10", "starting_structure": "a measured one from the Crystallography Open Database"}, "values": {"mean_charges_e": {"C": -0.02, "H": 0.08, "O": -1.39, "N": -1.4, "S": 3.17}, "charges_of_unlike_sites_e": {"C1": -0.05, "C2": -0.05, "C3": 0.01, "C4": -0.02, "C5": -0.04, "C6": -0.01, "C7": 0.0, "C8": 0.35, "C9": -0.05, "C10": -0.03, "C11": -0.02, "C12": -0.04, "C13": -0.02, "C14": -0.03, "C15": -0.05, "C16": -0.22, "H1": 0.02, "H2": 0.04, "H3": 0.06, "H4": 0.03, "H5": 0.02, "H6": 0.04, "H7": 0.02, "H8": 0.06, "H9": 0.04, "H10": 0.06, "H11": 0.05, "H12": 0.05, "H13": 0.48, "H14": 0.11, "H15": 0.08, "H16": 0.08, "H17": 0.05}, "mean_basin_volumes_Å3": {"C": 10.3, "H": 6.1, "O": 17.9, "N": 13.5, "S": 5.5}}, "ground_state": {"method": "r²SCAN+rVV10", "program": "our DFT code", "energy_above_hull_meV_per_atom": 171, "magnetic_order": "none"}, "notes_on_the_results": {"notes": ["The basins leave out 2% of the cell, where the density is under 0.001 electrons per bohr³.", "The remaining notes are on the crystal's structure and ground state.", "Its volume ends 9% smaller than in the measured structure from which it began. The calculation leaves out thermal and zero-point expansion."]}, "run_times": {"this_property": ["Our DFT code, r²SCAN+rVV10 single point with Bader charges (74 atoms, 72 k-points): 24 s on 16 vCPUs (AMD EPYC)."]}}